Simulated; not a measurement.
{"formula": "Ca8P5Cl", "space_group": "I-4", "property": "lattice thermal conductivity", "of": {"temperature_K": 300}, "method": {"name": "the phonons' Boltzmann equation with three-phonon, four-phonon and isotope scattering, and wave-like tunnelling between branches, on forces from r²SCAN", "program": "The DFT code, phono3py 4.13 and FourPhonon 1.3, with our own scripts for the force constants", "known_error": "In our test of r²SCAN near 300 K on 44 crystals that are bonded in three dimensions, it lay typically 13% above single crystals' measured values and 50% above polycrystals', and one in ten was off by a factor of 2."}, "notes": ["The crystal is taken as perfectly ordered, and any mixing of its elements on one kind of site, as in a solid solution, would usually lower the conductivity, and greatly if their masses differ widely.", "The conductivity is a mean over directions, for the perfect lattice as it is at 0 K, whether or not that survives to this temperature.", "The force constants were fitted to the forces in 100 randomly displaced supercells, with Born charges found by perturbation theory with r²SCAN.", "The strongest bonds set the cubic forces' share, which says little of a loosely held atom.", "The carriers' medians are weighted by the heat that each mode carries, and that of the free path needn't be the product of the other two. These medians follow whichever modes still carry the heat, so more scattering can raise them.", "Branches are counted from the lowest at each wavevector.", "The phonons' mesh has 686 wavevectors, and a listed mode's share of the heat is that of all its equivalent wavevectors together. The modes nearest Γ also stand for the longer waves that the mesh misses, so their shares, and those of the lowest frequencies, depend on the mesh.", "Tunnelling between branches is in the conductivity, and is left out of the shares of the heat and of the medians.", "An element's sites are numbered in the order in which the structure lists them.", "Wavevectors q are in the reciprocal axes of the conventional cell.", "The remaining notes are on the crystal's structure and ground state.", "The gap in r²SCAN is typically 20 to 30% too narrow, by our tests."], "structure": {"cell": {"a": 8.742, "c": 8.741}, "sites": [["Ca", "8g", 0.0705, 0.1719, 0.3069], ["Ca", "8g", 0.0707, 0.3093, 0.9288], ["P", "2a", 0, 0, 0], ["P", "8g", 0.1335, 0.2488, 0.6186], ["Cl", "2c", 0, 0.5, 0.25]], "relaxed_in": "r²SCAN", "starting_structure": "a calculated one from the Alexandria database"}, "values": {"conductivity_W_per_m_K": 1.9, "conductivity_by_axis_W_per_m_K": {"a": 1.8, "b": 1.8, "c": 2.1}, "isotopically_pure_conductivity_W_per_m_K": 1.9, "conductivity_in_100_nm_grains_W_per_m_K": 1.6, "conductivity_by_axis_within_one_100_nm_grain_W_per_m_K": {"a": 1.6, "b": 1.6, "c": 1.8}, "frequency_below_which_heat_is_carried_in_100_nm_grains_cm-1": {"50%": 71, "90%": 228}, "percent_of_heat_by_the_lowest_three_branches_in_100_nm_grains": 58, "lattice_thermal_diffusivity_mm2_per_s": 1.2, "isochoric_heat_capacity_MJ_per_m3_K": 1.61, "heat_carriers": {"median_free_path_nm": 11, "median_speed_km_per_s": 2.9, "median_lifetime_ps": 3.4, "percent_of_heat_capacity_that_carries_half_the_heat": 1.2}, "frequency_below_which_heat_is_carried_cm-1": {"50%": 59, "90%": 219}, "percent_of_heat_by_frequency_cm-1": {"0 to 25": 13, "25 to 50": 28, "50 to 75": 20, "75 to 100": 8, "100 to 125": 8, "125 to 150": 3, "150 to 175": 3, "175 to 200": 4, "200 to 225": 4, "225 to 250": 4, "over 250": 5}, "percent_of_heat_by_branch": {"1": 24, "2": 23, "3": 18, "4": 3, "5": 2, "6": 2, "7 to 42": 27}, "modes_that_carry_the_most_heat": [{"branch": 3, "at": "q = (1/7, 0, 1/7)", "equivalent_wavevectors": 8, "frequency_cm-1": 44, "speed_km_per_s": 5.5, "lifetime_ps": 8.5, "percent_of_heat": 3.7}, {"branch": 2, "at": "q = (1/7, 0, 0)", "equivalent_wavevectors": 4, "frequency_cm-1": 17, "speed_km_per_s": 3.1, "lifetime_ps": 40, "percent_of_heat": 3.3}, {"branch": 3, "at": "q = (1/7, 0, 0)", "equivalent_wavevectors": 4, "frequency_cm-1": 34, "speed_km_per_s": 6.0, "lifetime_ps": 11, "percent_of_heat": 3.2}, {"branch": 1, "at": "q = (1/7, 0, 0)", "equivalent_wavevectors": 4, "frequency_cm-1": 16, "speed_km_per_s": 3.1, "lifetime_ps": 33, "percent_of_heat": 2.7}, {"branch": 1, "at": "q = (1/7, 0, 1/7)", "equivalent_wavevectors": 8, "frequency_cm-1": 24, "speed_km_per_s": 3.1, "lifetime_ps": 18, "percent_of_heat": 2.5}, {"branch": 2, "at": "q = (1/7, 0, 1/7)", "equivalent_wavevectors": 8, "frequency_cm-1": 30, "speed_km_per_s": 3.8, "lifetime_ps": 11, "percent_of_heat": 2.2}, {"branch": 3, "at": "q = (1/7, 1/7, 1/7)", "equivalent_wavevectors": 8, "frequency_cm-1": 52, "speed_km_per_s": 5.1, "lifetime_ps": 6.2, "percent_of_heat": 2.1}, {"branch": 3, "at": "q = (0, 0, 1/7)", "equivalent_wavevectors": 2, "frequency_cm-1": 34, "speed_km_per_s": 6.1, "lifetime_ps": 12, "percent_of_heat": 1.9}], "heat_capacity_weighted_anharmonic_linewidth_percent_of_frequency": 2.2, "cubic_forces_at_classical_thermal_displacements_percent_of_harmonic": 16, "four_phonon_percent_of_heat_carrying_phonons_scattering": 13, "tunnelling_percent_of_conductivity": 19}, "ground_state": {"method": "r²SCAN", "program": "dft", "energy_above_hull_meV_per_atom": 0, "magnetic_order": "none"}, "notes_on_the_results": {"notes": ["The conductivity would be 15% higher without four-phonon scattering, and unchanged in the relaxation-time approximation.", "Our own correction for the longest sound waves, which phono3py's mesh samples poorly, gives 10% of the conductivity.", "The grains' walls are taken to scatter every phonon. The conductivity in grains includes 0.36 W/(m K) of tunnelling, which was calculated again with the walls' scattering added to the modes' widths. The values by axis within one grain include tunnelling.", "Tunnelling isn't calculated again for the mean values without four-phonon scattering and with one isotope of each element, but is held at 0.36 W/(m K).", "By the fitted force constants, the lowest optical mode at Γ is 77 cm⁻¹, moving the atoms mostly along c, with 75% of its kinetic energy on Cl and 18% on Ca (12% on Ca2); and the lowest mode of the waves that double the cell, at q = (1/2, 1/2, 0), is 69 cm⁻¹, moving the atoms mostly along c, with 69% of its kinetic energy on Ca (35% on Ca1 and 34% on Ca2) and 26% on P (18% on P2). A mode can be low because its atoms are heavy, so these shares needn't show which atom is held most loosely.", "A separate calculation of its harmonic spectrum, by frozen waves, found no imaginary mode at its own wavevectors."]}, "run_times": {"this_property": ["Drawing of randomly displaced supercells: 1 s on 4 vCPUs (AMD EPYC).", "r²SCAN single point, 104 runs: from 8 s (56 atoms, 4 k-points) to 52 s (70 atoms, 12 k-points) on 16 vCPUs, summing to 31 min.", "r²SCAN DFPT permittivity and Born charges with their ground state (14 atoms, 45 k-points, further k-points of its own for the field's response): 21 s on 16 vCPUs (Intel Xeon).", "phono3py and FourPhonon, phonon Boltzmann transport with three-phonon scattering and randomly sampled four-phonon processes, after a fit of force constants to given forces (14 atoms, 686 three-phonon q-points): 3.9 min on 16 vCPUs (Intel Xeon).", "Together these used 9.3 vCPU-hours."]}}